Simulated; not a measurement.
{"formula": "BiOCl", "space_group": "P4/nmm", "property": "relaxed structure and formation energy", "method": {"name": "r²SCAN+rVV10", "program": "dft", "known_error": "On layered crystals in our tests, it missed measured formation enthalpies by 0.08 eV per atom and volumes by 1.9% on average. Its competing phases and elements may have used any of our builds. Put on one zero, their energies agreed within 0.13 meV per atom in nine of ten, but about one magnetic run in fifty ended in another state."}, "notes": ["A learned potential took the relaxation's first steps, and DFT finished it. No distortion of lower symmetry was looked for, except any that an order of spins or orbitals brings, so the crystal may be unstable against one.", "The values with spin–orbit coupling rest on a further run, with no atom moved. All the others leave it out. In our tests on four compounds of Pb, formation energies lay 0.12 eV per atom below measured enthalpies on average without the coupling, and 0.03 below with it.", "The hull is built from a list of measured and predicted phases of these elements, in the same method. Most of those were relaxed by a learned potential and then loosely by DFT, which in a few left the potential's cell as it was.", "Without spin–orbit coupling, which lowers free atoms of Tl, Pb, Bi and Po, the cohesive energy is too high.", "The formation energy is relative to rhombohedral Bi, O₂ molecules and Cl₂ molecules.", "Our list of phases has no other structure of this formula, so none was compared.", "Without spin–orbit coupling, a wide gap in r²SCAN+rVV10 of an oxide of Bi is typically within about 10% of the measured edge of absorption.", "With spin–orbit coupling a gap in r²SCAN+rVV10 is usually too narrow, so it needn't be nearer the real one than the gap without."], "structure": {"origin_choice": 2, "cell": {"a": 3.887, "c": 7.377}, "sites": [["Bi", "2c", 0.25, 0.25, 0.17], ["O", "2a", 0.75, 0.25, 0], ["Cl", "2c", 0.25, 0.25, 0.6492]], "relaxed_in": "r²SCAN+rVV10", "before_relaxation": {"source": "a measured one from the Crystallography Open Database", "space_group": "P4/nmm", "origin_choice": 2, "cell": {"a": 3.886, "c": 7.349}, "sites": [["Bi", "2c", 0.25, 0.25, 0.171], ["O", "2a", 0.75, 0.25, 0], ["Cl", "2c", 0.25, 0.25, 0.6472]]}}, "values": {"formation_energy_eV_per_atom": -1.504, "energy_above_hull_meV_per_atom": 0, "cohesive_energy_eV_per_atom": 3.74, "band_gap_eV": 2.98, "gap_is_direct": false, "least_direct_gap_eV": 3.42, "density_g_per_cm3": 7.76, "volume_Å3_per_atom": 18.57, "magnetic_order": "none", "formation_energy_with_spin_orbit_eV_per_atom": -1.346, "band_gap_with_spin_orbit_eV": 2.65, "least_direct_gap_with_spin_orbit_eV": 3.07, "dimensions_of_bonding": 2, "is_polar": false, "nearest_neighbours_Å": {"Bi–O": 2.31, "Bi–Cl": 3.05}, "neighbours": {"Bi": "4 O at 2.31 Å and 5 Cl (4 at 3.05 and 1 at 3.54 Å) [1 more Cl at 3.84 Å]", "O": "4 Bi at 2.31 Å", "Cl": "5 Bi (4 at 3.05 and 1 at 3.54 Å)"}, "shortest_distances_of_other_pairs_Å": {"Bi–Bi": 3.72}, "lowest_mixture_of_other_formulas": [{"formula": "Bi4O5Cl2", "space_group": "P2_1", "share_of_atoms": 0.733, "formation_energy_eV_per_atom": -1.442, "structure_is_by_analogy": true}, {"formula": "BiCl3", "space_group": "Cmc2_1", "share_of_atoms": 0.267, "formation_energy_eV_per_atom": -1.23, "structure_is_from": "our own calculations"}], "energy_above_that_mixture_meV_per_atom": -119}, "measured": ["Measured at an unlisted temperature: a = 3.886 Å and c = 7.349 Å (Biswas et al., Crystal Growth & Design, 2013; COD 4509949). The relaxed volume is 0.4% larger. In the measured cell, the relaxed fractional coordinates put every atom within 0.02 Å of its measured place.", "The measured band gap is 3.46 eV, at an unstated temperature, taken here to be of the form with space group P4/nmm (quoted by Shi et al., Physical Review B, 2016).", "The measured optical gap is 3.36 eV, at an unstated temperature, by diffuse reflectance, on a powder of 21 nm crystallites, taken here to be of the form with space group P4/nmm (Bárdos et al., Materials, 2021).", "Another published value of the optical gap is 3.54 eV, from a Tauc plot for an indirect gap, at an unstated temperature, by diffuse reflectance, on a powder of nanoparticles, taken here to be of the form with space group P4/nmm (Sabuj et al., 2026).", "The measured Debye temperature is 205 K, from the low-temperature heat capacity, on a single crystal (Bunda et al., Acta Physica Polonica A, 2010).", "The measured refractive index is 2.15, for visible light polarised in the basal plane (quoted by Fleischer et al., U.S. Geological Survey Bulletin 1627, 1984).", "A measured gap includes the effects of vibrations and of spin–orbit coupling, which usually narrow it, and an optical one is lower again by the exciton's binding. Where the gap is indirect, a value that isn't said to be direct or indirect may be the lowest direct gap.", "Measured: band gap 3.44 eV (tetragonal, powder, UV-vis diffuse reflectance).", "Measured: band gap 3.3 eV (layered tetragonal, powder, diffuse reflectance).", "Measured: band gap 3.3 eV.", "Measured: density 7.72 g/cm³ (bismoclite).", "Measured: density 7.72 g/cm³ (288 K).", "Measured: formation enthalpy -366.9 kJ/mol, or -1.268 eV/atom (tetragonal, 298 K).", "Measured: formation enthalpy -87.7 kcal/mol (298 K).", "Measured: formation enthalpy -369 kJ/mol (tetragonal).", "Measured: smallest direct gap 3.5 eV (298 K, optical absorption).", "Measured: volume 18.49 Å³/atom (293 K, diffraction).", "Measured: volume 18.59 Å³/atom (diffraction)."], "notes_on_the_results": {"notes": ["Through its 4 O and 5 Cl, Bi shares faces with 4 Bi, edges with 8 Bi, and corners with 4 Bi.", "The strongest bonds, judged by their lengths, form layers, and the shortest contact between those is Cl–Cl at 3.52 Å.", "The relaxed crystal is itself among the listed phases, one from the Materials Project, and the Materials Project or the COD lists a sample in its space group.", "No moments survive from a start with parallel spins.", "The band gap is indirect, from a point near k = (0.41, 0, 0.48) to Z. The least direct gap lies at Z. Here k is in the reciprocal axes of the conventional cell."]}, "run_times": {"relaxation_and_ground_state": ["r²SCAN+rVV10 single point, 2 runs (6 atoms): 4 s (75 k-points) and 6 s (72 k-points, spin-polarised) on 4 vCPUs (AMD EPYC).", "r²SCAN+rVV10 relaxation, 2 runs (6 atoms): 8 s (72 k-points, 6 steps) and 13 s (384 k-points, 3 steps) on 4 vCPUs (AMD EPYC).", "r²SCAN+rVV10 single point with band energies, 4 runs (6 atoms, 72 k-points): from 4 s (bands at 10 k-points) to 8 s (bands at 80 k-points) on 4 vCPUs (AMD EPYC), summing to 24 s.", "r²SCAN+rVV10+SOC single point with band energies (6 atoms, 75 k-points, bands at 12 k-points): 7 s on 4 vCPUs (AMD EPYC).", "r²SCAN+rVV10+SOC single point with band energies (6 atoms, 75 k-points, with a search for the band edges over many further k-points): 3 s on 16 vCPUs (AMD EPYC).", "Together these used 4.9 vCPU-minutes."]}}